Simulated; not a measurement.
{"material": "amorphous SiO₂/largely crystalline HfO₂ with an oxide layer of 50% Li and 50% Nb", "family": "dipole layers between amorphous silica and largely crystalline hafnia", "design": {"dopant": "Li", "codopant": "Nb", "share": 50}, "added_cations_1e14_per_cm2": {"Li": 3.63, "Nb": 3.63}, "method": "Learned potentials made this structure. NEP89 quenched the two films, and PET-MAD relaxed them, and then, with every mass set to 25 u, melted the middle of the stack at 5000 K, held it at 3200 K for 4.5 ps, cooled it to 1400 K in 9 ps and then to 100 K, and relaxed it. r²SCAN at 500 eV (PAW, Γ point, dipole correction) then relaxed it for up to 12 steps, towards 0.12 eV/Å. Atoms tagged 0 stayed where the potentials put them, and those tagged 2 moved as one body. The undoped stacks' and crystalline oxides' values were calculated beforehand in the DFT code, with the same PAW files. A threshold shift is the vacuum step of a blank, which is the same stack with a layer of HfO₂, less this stack's.", "check_against_measurements": "This method missed its check: for six elements, differences between mean shifts were 0.32 V off, where 0.25 was allowed and predicting no change gives 0.44. That supports a large change's direction, and not its size. The other quantities are unchecked. No measured shift was compared for Li. No measured shift was compared for Nb.", "limits": "There is no silicon channel, gate metal or fixed charge, and the layer was put at the interface by hand. The potentials have no explicit long-range electrostatics. PET-MAD's energies favour large dipoles more than r²SCAN's do, so it probably exaggerates differences between layers. The slab's free faces can set its gap. The melt's height is fixed by an assumed volume for each oxide, which the added thickness mostly repeats.", "note": "This is one small glass. Its step scatters from glass to glass by 0.6 to 1.2 V, depending on the layer, so only the mean of many is a prediction. A state's shares are as the DFT code divides it among the atoms, and another division would give other shares.", "zero_of_the_shifts": "The blank only adds HfO₂ to HfO₂, which should shift nothing, yet its vacuum step lies 0.26 ± 0.05 V from that of the stack with no layer, for an unknown cause. So the zero of these shifts is unsure by about that much, and those from the blank were mostly more negative than the measured ones.", "threshold_shift_of_all_cells_V": {"mean": -0.575, "standard_error": 0.079, "cells": 125, "mean_from_the_stack_with_no_layer": -0.315}, "r2SCAN": {"vacuum_step_hafnia_less_silica_eV": -2.072, "slab_gap_eV": 2.423, "highest_filled_state_shares": {"Si": 0.05, "O": 0.93, "Hf": 0.0, "Nb": 0.0, "Li": 0.02}, "lowest_empty_state_shares": {"Si": 0.01, "O": 0.34, "Hf": 0.07, "Nb": 0.58, "Li": 0.0}, "threshold_shift_V": 0.668, "largest_force_left_eV_per_angstrom": 0.425, "dopants": {"Li": {"effective_coordination_number": 2.83, "oxygen_bond_angstrom": 1.908, "share_of_its_oxygens_on_Si": 0.6, "share_of_its_oxygens_on_Hf": 0.5}, "Nb": {"effective_coordination_number": 4.55, "oxygen_bond_angstrom": 1.913, "share_of_its_oxygens_on_Si": 0.19, "share_of_its_oxygens_on_Hf": 0.69}}, "Si_O_Si_bridges": 43, "oxygens_on_one_Si": 10, "O_O_bonds": 0}, "structure_from_the_learned_potentials": {"cell_angstrom": [10.5, 10.5, 28.0], "elements": "Si O Si O O Si Si O Si O O O O Si O Si O O O O Si O Si O O Si Si Si O O O O Si O O Si O O O Si O O O Si O Si O O O O O O O Si Si O O O O O O O Si Si Si O Si O O Si O O O Hf O O O Hf Hf O Hf O O O O O O O O O O Hf O O O Hf O O O Hf O O O O O Hf O O O Hf O Hf O Hf Hf O Hf O O O O O Hf Hf O Hf Hf O O O Hf O Hf Hf O O Hf O O O Hf O Hf Hf Nb O O Li O O Nb O O Li O O Nb O O Li O O Li Nb", "tags": "00001100011011111111101000011110101011010100110101001100111000000000110012211121221212212221111111212211222122122122121112221111221221122122211111111111111111111111", "positions_angstrom": [[4.75, 7.036, 8.389], [2.42, 5.132, 5.643], [0.911, 1.338, 5.908], [9.968, 1.146, 5.139], [4.658, 10.261, 13.312], [7.356, 5.68, 9.098], [4.015, 5.354, 6.02], [6.361, 6.863, 8.599], [9.177, 10.267, 5.572], [0.003, 8.824, 9.428], [2.19, 0.638, 13.26], [8.077, 5.046, 7.741], [2.462, 4.818, 10.115], [3.496, 0.391, 10.13], [6.459, 4.808, 10.27], [0.962, 10.099, 13.156], [6.324, 9.487, 17.189], [1.341, 8.592, 13.509], [4.308, 0.817, 8.836], [2.298, 8.024, 9.488], [1.299, 4.717, 9.084], [4.184, 5.686, 7.629], [3.358, 7.946, 10.719], [8.884, 2.545, 7.853], [4.571, 6.675, 5.232], [6.017, 2.934, 5.995], [1.333, 4.062, 6.236], [3.714, 1.046, 12.915], [3.015, 7.294, 12.185], [8.868, 1.161, 15.641], [3.878, 9.467, 10.849], [9.097, 10.41, 7.212], [2.398, 7.408, 13.755], [2.568, 8.235, 5.251], [3.792, 1.455, 11.35], [8.727, 3.839, 6.88], [0.262, 10.143, 11.72], [6.843, 1.066, 9.593], [7.56, 3.459, 5.791], [9.546, 4.962, 10.828], [10.188, 4.301, 6.243], [4.162, 6.351, 17.456], [1.618, 2.688, 5.402], [0.97, 7.788, 8.604], [0.714, 6.197, 8.635], [0.442, 10.214, 10.14], [4.386, 8.223, 7.328], [1.906, 0.299, 9.791], [6.209, 0.022, 7.247], [9.783, 0.761, 9.66], [0.701, 8.116, 7.069], [10.209, 9.089, 5.051], [10.399, 4.074, 9.765], [6.872, 4.867, 11.896], [6.171, 10.5, 5.617], [0.667, 1.459, 7.507], [8.651, 6.078, 10.029], [8.43, 4.267, 11.875], [4.443, 7.032, 9.981], [5.818, 1.536, 5.156], [7.659, 10.104, 5.041], [1.819, 3.884, 7.758], [4.148, 8.184, 5.706], [5.887, 1.155, 8.357], [1.2, 8.951, 5.765], [4.926, 4.071, 5.603], [9.696, 1.158, 8.097], [5.078, 9.391, 5.116], [4.163, 4.291, 15.273], [4.419, 3.902, 13.665], [1.77, 10.483, 5.777], [5.759, 2.565, 7.566], [1.764, 7.509, 19.152], [4.336, 2.524, 22.534], [0.335, 9.528, 20.946], [9.09, 2.203, 17.885], [9.548, 4.462, 18.864], [5.299, 9.648, 18.932], [7.002, 7.774, 21.431], [0.39, 3.076, 14.129], [4.338, 6.022, 22.533], [3.192, 0.774, 22.956], [4.27, 2.244, 13.849], [5.634, 7.772, 22.904], [6.756, 4.214, 19.294], [0.338, 6.026, 20.946], [5.586, 9.526, 20.948], [6.273, 0.736, 15.421], [0.383, 4.274, 22.901], [8.111, 2.524, 21.143], [8.114, 6.024, 21.141], [3.089, 4.383, 17.031], [7.054, 5.94, 17.315], [5.965, 4.053, 12.993], [4.258, 4.286, 18.752], [5.596, 5.89, 18.79], [0.135, 5.481, 11.916], [9.391, 7.144, 18.214], [8.442, 4.274, 22.954], [8.094, 4.116, 17.591], [5.583, 2.525, 20.947], [3.194, 7.775, 22.955], [8.913, 9.838, 17.588], [3.526, 9.187, 18.092], [0.332, 2.523, 20.943], [9.587, 2.523, 22.53], [3.191, 4.275, 22.959], [9.256, 4.069, 15.877], [5.633, 4.273, 22.903], [9.59, 9.523, 22.534], [1.482, 1.067, 19.187], [9.587, 6.023, 22.531], [0.386, 0.775, 22.903], [10.389, 5.083, 13.853], [1.75, 4.274, 21.43], [2.864, 9.525, 21.144], [2.692, 0.638, 17.615], [5.586, 6.024, 20.946], [6.711, 0.776, 19.147], [6.114, 8.145, 14.768], [3.729, 2.364, 17.228], [8.444, 0.776, 22.958], [4.338, 9.524, 22.533], [7.0, 0.774, 21.432], [6.836, 6.413, 12.404], [2.618, 7.639, 17.118], [7.861, 7.91, 17.369], [6.534, 2.695, 17.222], [2.861, 2.525, 21.145], [2.865, 6.023, 21.144], [5.25, 2.533, 18.844], [5.634, 0.776, 22.905], [1.75, 0.773, 21.429], [0.444, 6.06, 18.819], [3.446, 4.458, 12.592], [8.113, 9.524, 21.15], [1.752, 7.774, 21.43], [6.453, 7.797, 19.175], [8.443, 7.771, 22.957], [0.385, 7.775, 22.902], [7.0, 4.274, 21.43], [1.581, 4.28, 19.325], [7.53, 0.828, 17.139], [0.322, 2.722, 18.875], [10.325, 2.42, 15.745], [0.825, 0.789, 16.542], [4.177, 0.838, 19.119], [2.126, 5.368, 11.807], [1.183, 3.21, 16.987], [3.292, 7.746, 15.064], [7.633, 7.647, 13.657], [8.648, 8.424, 15.527], [1.557, 6.056, 14.099], [7.894, 0.202, 10.698], [8.951, 6.326, 14.114], [10.34, 10.459, 14.229], [10.071, 9.742, 15.99], [3.66, 10.418, 15.908], [8.062, 8.985, 12.636], [5.018, 2.287, 15.705], [0.952, 8.674, 16.497], [1.599, 5.843, 17.072], [4.018, 4.197, 10.732], [5.177, 9.803, 15.058]]}, "structure_after_r2SCAN": {"cell_angstrom": [10.5, 10.5, 28.0], "elements": "Si O Si O O Si Si O Si O O O O Si O Si O O O O Si O Si O O Si Si Si O O O O Si O O Si O O O Si O O O Si O Si O O O O O O O Si Si O O O O O O O Si Si Si O Si O O Si O O O Hf O O O Hf Hf O Hf O O O O O O O O O O Hf O O O Hf O O O Hf O O O O O Hf O O O Hf O Hf O Hf Hf O Hf O O O O O Hf Hf O Hf Hf O O O Hf O Hf Hf O O Hf O O O Hf O Hf Hf Nb O O Li O O Nb O O Li O O Nb O O Li O O Li Nb", "tags": "00001100011011111111101000011110101011010100110101001100111000000000110012211121221212212221111111212211222122122122121112221111221221122122211111111111111111111111", "positions_angstrom": [[4.75, 7.036, 8.389], [2.42, 5.132, 5.643], [0.911, 1.338, 5.908], [9.968, 1.146, 5.139], [5.345, 10.845, 12.958], [7.409, 5.732, 9.056], [4.015, 5.354, 6.02], [6.361, 6.863, 8.599], [9.177, 10.267, 5.572], [0.035, 8.813, 9.488], [2.782, 0.496, 12.954], [8.077, 5.046, 7.741], [2.502, 4.705, 10.142], [3.512, 0.544, 9.954], [6.62, 4.843, 10.271], [1.31, 10.4, 13.043], [6.852, 9.968, 16.793], [1.248, 8.952, 13.8], [4.262, 0.852, 8.61], [2.365, 8.185, 9.317], [1.353, 4.685, 9.098], [4.184, 5.686, 7.629], [3.366, 8.165, 10.587], [8.884, 2.545, 7.853], [4.571, 6.675, 5.232], [6.017, 2.934, 5.995], [1.333, 4.062, 6.236], [4.102, 1.355, 12.593], [2.789, 7.738, 12.056], [9.311, 1.517, 15.36], [3.981, 9.649, 10.686], [9.097, 10.41, 7.212], [2.348, 7.713, 13.656], [2.568, 8.235, 5.251], [3.916, 1.731, 11.031], [8.727, 3.839, 6.88], [0.481, 10.226, 11.709], [6.766, 1.036, 9.641], [7.56, 3.459, 5.791], [9.68, 5.208, 10.711], [10.188, 4.301, 6.243], [4.634, 6.766, 17.159], [1.618, 2.688, 5.402], [0.97, 7.788, 8.604], [0.809, 6.202, 8.697], [0.487, 10.252, 10.106], [4.386, 8.223, 7.328], [1.913, 0.4, 9.711], [6.209, 0.022, 7.247], [9.779, 0.752, 9.661], [0.701, 8.116, 7.069], [10.209, 9.089, 5.051], [10.413, 4.123, 9.757], [7.05, 5.071, 11.861], [6.171, 10.5, 5.617], [0.667, 1.459, 7.507], [8.716, 6.246, 9.906], [8.657, 4.594, 11.92], [4.407, 7.092, 9.986], [5.818, 1.536, 5.156], [7.659, 10.104, 5.041], [1.819, 3.884, 7.758], [4.148, 8.184, 5.706], [5.887, 1.155, 8.357], [1.2, 8.951, 5.765], [4.926, 4.071, 5.603], [9.696, 1.158, 8.097], [5.078, 9.391, 5.116], [4.463, 4.643, 15.084], [4.646, 4.282, 13.483], [1.77, 10.483, 5.777], [5.759, 2.565, 7.566], [2.233, 7.95, 18.863], [4.845, 2.976, 22.16], [0.844, 9.98, 20.572], [9.506, 2.633, 17.606], [10.058, 4.899, 18.444], [5.857, 10.069, 18.569], [7.511, 8.226, 21.057], [0.835, 3.474, 13.67], [4.847, 6.475, 22.159], [3.702, 1.227, 22.582], [4.29, 2.653, 13.532], [6.144, 8.225, 22.53], [7.272, 4.676, 18.933], [0.847, 6.478, 20.571], [6.095, 9.979, 20.573], [6.72, 1.369, 15.156], [0.892, 4.726, 22.526], [8.621, 2.976, 20.768], [8.623, 6.477, 20.766], [3.414, 4.772, 16.85], [7.536, 6.366, 16.915], [6.257, 4.242, 13.004], [4.76, 4.713, 18.453], [6.1, 6.32, 18.42], [0.276, 5.876, 11.685], [9.881, 7.588, 17.756], [8.951, 4.727, 22.579], [8.568, 4.538, 17.209], [6.092, 2.978, 20.573], [3.703, 8.227, 22.581], [9.426, 10.264, 17.289], [4.104, 9.55, 17.802], [0.842, 2.975, 20.569], [10.096, 2.975, 22.156], [3.7, 4.727, 22.584], [9.608, 4.331, 15.41], [6.142, 4.726, 22.529], [10.099, 9.976, 22.16], [1.998, 1.502, 18.879], [10.096, 6.475, 22.157], [0.895, 1.228, 22.529], [10.405, 5.354, 13.609], [2.26, 4.727, 21.056], [3.373, 9.978, 20.769], [3.157, 0.922, 17.34], [6.095, 6.476, 20.572], [7.211, 1.224, 18.828], [6.512, 8.601, 14.551], [4.092, 2.74, 16.976], [8.953, 1.228, 22.584], [4.847, 9.977, 22.158], [7.51, 1.227, 21.058], [6.924, 6.663, 12.213], [3.115, 8.052, 16.826], [8.333, 8.326, 16.933], [6.974, 3.163, 16.913], [3.37, 2.978, 20.771], [3.374, 6.476, 20.77], [5.688, 2.952, 18.514], [6.143, 1.228, 22.531], [2.259, 1.226, 21.054], [0.896, 6.525, 18.47], [3.889, 5.079, 12.394], [8.622, 9.977, 20.776], [2.262, 8.227, 21.055], [7.006, 8.235, 18.786], [8.953, 8.224, 22.583], [0.894, 8.228, 22.528], [7.509, 4.727, 21.055], [2.1, 4.698, 18.893], [8.027, 1.301, 16.848], [0.803, 3.126, 18.444], [10.854, 2.707, 15.255], [1.314, 1.34, 16.355], [4.688, 1.214, 18.78], [2.273, 5.546, 11.734], [1.538, 3.739, 16.543], [3.444, 7.981, 14.79], [7.808, 7.964, 13.297], [9.205, 8.942, 15.16], [1.548, 6.344, 13.947], [7.851, 0.144, 10.717], [9.029, 6.692, 13.981], [11.02, 11.31, 14.102], [10.584, 10.162, 15.743], [4.166, 10.734, 15.558], [8.259, 9.262, 12.211], [5.483, 2.883, 15.509], [1.572, 9.4, 16.524], [2.024, 6.33, 16.772], [4.207, 4.452, 10.583], [5.746, 10.382, 14.749]]}, "run_times": ["melt and quench of 2 cells with the learned potential PET-MAD, 64 runs (164 atoms): 2,127 to 5,883 s each on 4 vCPUs (AMD EPYC, Intel Xeon).", "r²SCAN relaxation, 125 runs (164 atoms): 100 to 627 s each on 16 vCPUs (AMD EPYC, Intel Xeon).", "HSE06 single point, 4 runs (164 atoms): 667 to 823 s each on 16 vCPUs (AMD EPYC, Intel Xeon)."]}